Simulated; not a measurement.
{"formula": "Sr2LaCoMnO7", "space_group": "Cm", "property": "plasma frequency and Fermi velocity", "method": {"name": "r²SCAN+U (U = 2.3 eV on Co and 1.7 eV on Mn)", "program": "The DFT code and BoltzTraP2 26.3.1", "known_error": "In our tests on 28 metals, its plasma frequencies missed the measured ones by 13% in the median and were mostly too high, most of all in the magnets Fe and FeSn, at 1.7 and 2.6 times the measured."}, "notes": ["BoltzTraP2 interpolated the bands from 1057 irreducible k-points. The sums over the Fermi surface are at 300 K, without spin–orbit coupling. The plasma frequency is Drude's, unscreened. All electrons are taken to have one mean free path λ, which isn't calculated. Correlations that make electrons heavier are left out.", "These figures depend on the U, and this method can leave a real Mott insulator metallic.", "These are the figures of the magnetic order that is given, and can change much with that order.", "The remaining notes are on the crystal's structure and ground state.", "r²SCAN+U can choose the wrong magnetic order, or give one to a crystal that really has none.", "With a U, an order of the d orbitals can distort a crystal far more than it really does."], "caution": "The crystal's structure or ground state is in some doubt; see the notes after the results.", "values": {"plasma_frequency_eV": 2.16, "rms_fermi_velocity_1e5_m_per_s": 4.28, "resistivity_times_mean_free_path_1e-16_ohm_m2": 48.3, "lowest_plasma_frequency_eV": 0.52, "highest_plasma_frequency_eV": 2.63, "resistivity_times_mean_free_path_along_best_axis_1e-16_ohm_m2": 32.7, "resistivity_times_mean_free_path_along_worst_axis_1e-16_ohm_m2": 715, "spin_polarisation_of_current_percent": 100}, "structure": {"cell": {"a": 5.441, "b": 5.433, "c": 10.364, "beta": 105.11}, "sites": [["Sr", "2a", 0, 0, 0], ["Sr", "2a", 0.1777, 0, 0.3601], ["La", "2a", 0.3648, 0, 0.7256], ["Co", "2a", 0.7765, 0, 0.5532], ["Mn", "2a", 0.584, 0, 0.1693], ["O", "2a", 0.4839, 0, 0.9676], ["O", "2a", 0.6781, 0, 0.3582], ["O", "2a", 0.8749, 0, 0.7544], ["O", "4b", 0.0311, 0.2497, 0.5629], ["O", "4b", 0.3334, 0.25, 0.1679]], "relaxed_in": "r²SCAN+U (U = 2.3 eV on Co and 1.7 eV on Mn)", "starting_structure": "a calculated one from the Alexandria database"}, "ground_state": {"method": "r²SCAN+U", "program": "dft", "energy_above_hull_meV_per_atom": 31, "magnetic_order": "ferromagnetic", "kind_of_order_is_decided_in_this_method": false}, "notes_on_the_results": {"notes": ["The plasma frequency is 2.63 eV along a, 2.61 along b and 0.52 normal to the ab plane, with a root mean square of 2.16.", "The resistivity times λ is 32.7 × 10⁻¹⁶ Ω m² along a, 33.2 along b and 715 normal to the ab plane, with a harmonic mean of 48.3.", "The mean plasma frequency is 2.16 eV for the majority spin and 0.00 eV for the minority spin, which add in squares. In these sums the two spins have 0.12 and 0.00 states per eV and atom. With one relaxation time, the current's spin polarisation is 100%, in favour of the majority spin.", "The remaining notes are on the crystal's structure and ground state.", "The crystal's structure is within 0.1 Å of space group I4mm.", "The crystal's relaxation began in space group I4mm with 12 atoms in the primitive cell, and didn't keep that symmetry.", "The magnetic order is undecided, since the lowest states are too close to rank with confidence.", "The crystal comes out as a metal with its U, which suits insulators: a U favours moments, and an order of charges or orbitals that would open a gap can be missed."]}, "run_times": {"this_property": ["r²SCAN+U single point with band energies, 6 runs (12 atoms, 648 k-points, spin-polarised): from 62 s (bands at 164 k-points) to 2.6 min (bands at 387 k-points) on 16 vCPUs, summing to 10 min.", "BoltzTraP2, band interpolation and Boltzmann transport, 3 runs (12 atoms, 5 bands): from 5 s (164 irreducible k-points) to 7 s (1,057 irreducible k-points) on 4 vCPUs (AMD EPYC), summing to 17 s.", "Together these used 2.8 vCPU-hours."]}}